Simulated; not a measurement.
{"formula": "CaIn2Sb", "space_group": "P4/mmm", "property": "orbital make-up of the electronic states", "method": {"name": "r²SCAN+rVV10, with Löwdin's projections of the states", "program": "our DFT code", "known_error": "In our tests on 61 crystals, our DFT code and VASP agreed within 0.05 eV on a centre and 1 point on a share nine times in ten, but another choice of orbitals often changes a share by 10 to 60% of itself, and typically moves a centre by 0.1 eV, or by 0.3 for an early metal's d and 0.7 for a metal's p."}, "notes": ["Our DFT code projects the states on free atoms' orbitals, made orthogonal by Löwdin's method, and our own script averages over energy, so counts and shares are approximate.", "A shell's centre is the mean energy of the middle 80% of its filled states, over all its element's atoms, and its marks are the means around their 10% and 90% points. Its count includes its share of the bonds, so a formally empty shell has one too.", "Energies are from the Fermi level, and states are counted down to −17 eV. A shell may have gaps between its marks, so its centre is a mean and needn't be a level. Weight in a distant band can pull a mark far out, and the centre too.", "Densities of states are of both spins, and are converged to about 5%, except beside narrow peaks and in dips. Those at the Fermi level are averaged over about 0.1 eV, so beside a steep edge they take in its tail.", "The rest of the states lies in shells that aren't named, such as most elements' outer s, or in no orbital, as between the atoms. Most metals' empty p shells aren't projected on, so their neighbours' counts and shares take in part of that weight.", "The empty d shell of Ca is projected on for the shares, and not for the counts.", "The d shell of Ca is wide enough to take in part of the neighbours' states, so its weight at the Fermi level can be too high.", "These states are calculated without spin–orbit coupling, which would split In 5p and Sb 5p."], "values": {"filled_shells": {"In 5s": {"electrons_per_atom": 1.4, "centre_eV": -4.94, "lower_mark_eV": -8.0, "upper_mark_eV": -1.0}, "In 5p": {"electrons_per_atom": 2.0, "centre_eV": -3.37, "lower_mark_eV": null, "upper_mark_eV": -0.7}, "Sb 5s": {"electrons_per_atom": 1.7, "centre_eV": -9.19, "lower_mark_eV": -10.4, "upper_mark_eV": -4.2}, "Sb 5p": {"electrons_per_atom": 3.7, "centre_eV": -2.71, "lower_mark_eV": -5.8, "upper_mark_eV": -0.9}}, "states_at_the_fermi_level_per_eV_per_atom": 0.4, "mean_states_per_eV_per_atom_in_ranges_from_the_fermi_level": {"−1.5 to 0 eV": 0.39, "−0.3 to 0 eV": 0.35, "0 to 0.3 eV": 0.42, "0 to 1.5 eV": 0.47}, "shares_at_the_fermi_level_percent": {"In 5p": 45, "Sb 5p": 18, "Ca 3d": 16, "In 5s": 14, "Sb 5s": 3, "the rest": 4}, "states_at_the_fermi_level_per_eV_per_atom_of_its_element": {"Ca 3d": 0.26, "In 5s": 0.11, "In 5p": 0.36, "Sb 5s": 0.051, "Sb 5p": 0.29}}, "structure": {"cell": {"a": 4.549, "c": 5.107}, "sites": [["Ca", "1a", 0, 0, 0], ["In", "2e", 0, 0.5, 0.5], ["Sb", "1c", 0.5, 0.5, 0]], "relaxed_in": "r²SCAN+rVV10", "starting_structure": "a calculated one from the Alexandria database"}, "ground_state": {"method": "r²SCAN+rVV10", "program": "our DFT code", "energy_above_hull_meV_per_atom": 91, "magnetic_order": "none"}, "notes_on_the_results": {"notes": ["Part of In 5p lies far down, among the s bands, which pull its lower mark down to −8.5 eV, so that isn't given as a value.", "Within 1.5 eV of the Fermi level the density of states, per eV and atom and averaged over about 0.1 eV, is highest (0.53) at +1.45 eV. Within 1.5 eV of the Fermi level it is lowest (0.29) at −0.40 eV."]}, "run_times": {"this_property": ["Our DFT code, r²SCAN+rVV10 single point with density of states, 2 runs (4 atoms, 448 k-points, 2,925-point k-mesh for the density of states): 23 to 24 s each on 4 vCPUs (AMD EPYC).", "Of these, the runs added for the analysis of the shells (methods run: r²SCAN+rVV10) used 92 vCPU-seconds.", "Of these, the runs added for the analysis of the Fermi level (methods run: r²SCAN+rVV10) used 96 vCPU-seconds.", "A calculation may also rest on runs that weren't added for it."]}}